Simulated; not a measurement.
{"material": "amorphous SiO₂/largely crystalline HfO₂ with an oxide layer of 75% Nb and 25% Al", "family": "dipole layers between amorphous silica and largely crystalline hafnia", "design": {"dopant": "Nb", "codopant": "Al", "share": 25}, "added_cations_1e14_per_cm2": {"Al": 1.81, "Nb": 5.44}, "method": "Learned potentials made this structure. NEP89 quenched the two films, and PET-MAD relaxed them, and then, with every mass set to 25 u, melted the middle of the stack at 5000 K, held it at 3200 K for 4.5 ps, cooled it to 1400 K in 9 ps and then to 100 K, and relaxed it. r²SCAN at 500 eV (PAW, Γ point, dipole correction) then relaxed it for up to 12 steps, towards 0.12 eV/Å. Atoms tagged 0 stayed where the potentials put them, and those tagged 2 moved as one body. The undoped stacks' and crystalline oxides' values were calculated beforehand in the DFT code, with the same PAW files. A threshold shift is the vacuum step of a blank, which is the same stack with a layer of HfO₂, less this stack's.", "check_against_measurements": "This method missed its check: for six elements, differences between mean shifts were 0.32 V off, where 0.25 was allowed and predicting no change gives 0.44. That supports a large change's direction, and not its size. The other quantities are unchecked. Measured with Al alone, in other stacks: +40 mV for each 10¹⁴/cm² (Suarez-Segovia et al., IEEE Electron Device Letters), and +0.12 V for 0.56 nm of its oxide (Zheng et al., IEEE Transactions on Electron Devices, 2022). No measured shift was compared for Nb.", "limits": "There is no silicon channel, gate metal or fixed charge, and the layer was put at the interface by hand. The potentials have no explicit long-range electrostatics. PET-MAD's energies favour large dipoles more than r²SCAN's do, so it probably exaggerates differences between layers. The slab's free faces can set its gap. The melt's height is fixed by an assumed volume for each oxide, which the added thickness mostly repeats.", "note": "This is one small glass. Its step scatters from glass to glass by 0.6 to 1.2 V, depending on the layer, so only the mean of many is a prediction. A state's shares are as the DFT code divides it among the atoms, and another division would give other shares.", "zero_of_the_shifts": "The blank only adds HfO₂ to HfO₂, which should shift nothing, yet its vacuum step lies 0.26 ± 0.05 V from that of the stack with no layer, for an unknown cause. So the zero of these shifts is unsure by about that much, and those from the blank were mostly more negative than the measured ones. This layer's mean shift is negative from the blank and positive from the stack with no layer, so the calculation doesn't show which way it moves a threshold.", "threshold_shift_of_all_cells_V": {"mean": -0.023, "standard_error": 0.067, "cells": 127, "mean_from_the_stack_with_no_layer": 0.238}, "r2SCAN": {"vacuum_step_hafnia_less_silica_eV": -1.553, "slab_gap_eV": 3.315, "highest_filled_state_shares": {"O": 0.96, "Si": 0.01, "Hf": 0.01, "Nb": 0.01, "Al": 0.01}, "lowest_empty_state_shares": {"O": 0.33, "Si": 0.01, "Hf": 0.01, "Nb": 0.65, "Al": 0.0}, "threshold_shift_V": 0.202, "largest_force_left_eV_per_angstrom": 0.1, "dopants": {"Al": {"effective_coordination_number": 3.96, "oxygen_bond_angstrom": 1.787, "share_of_its_oxygens_on_Si": 0.14, "share_of_its_oxygens_on_Hf": 0.57}, "Nb": {"effective_coordination_number": 4.33, "oxygen_bond_angstrom": 1.88, "share_of_its_oxygens_on_Si": 0.35, "share_of_its_oxygens_on_Hf": 0.39}}, "Si_O_Si_bridges": 43, "oxygens_on_one_Si": 10, "O_O_bonds": 0}, "structure_from_the_learned_potentials": {"cell_angstrom": [10.5, 10.5, 29.0], "elements": "O O O O Si O O Si O Si O Si O O O O O Si Si O O Si Si Si O Si O O O Si O O O Si Si O O O Si O Si O O Si O Si O O Si O O O O O Si O O O O O O Si O Si Si O O O Si O O Si O O Hf O O O O O Hf O Hf Hf O O O Hf Hf O Hf Hf O O Hf Hf O O O O O O O O O Hf O O Hf Hf O O O O O O O Hf O O O Hf Hf Hf O Hf Hf O O O Hf O O O Hf O O O Hf O Hf O Hf O O O O O O O Nb O Nb O Al O Nb Nb O O O O Nb O Al O O O Nb O", "tags": "11101010110011101010101001111111010100000111000000000001100111001111000111221212221211212222211111112212122121221211212111211122221221122111212211111111111111111111111111", "positions_angstrom": [[3.245, 5.631, 11.481], [8.017, 8.075, 9.683], [10.023, 2.11, 11.885], [5.884, 2.443, 5.315], [0.231, 1.024, 12.881], [0.564, 1.267, 5.23], [7.206, 7.105, 11.845], [8.22, 1.629, 8.116], [10.383, 4.052, 10.039], [4.116, 5.214, 10.152], [4.979, 0.571, 7.081], [3.121, 4.092, 7.498], [7.547, 2.355, 16.317], [0.626, 8.979, 9.704], [1.718, 7.867, 11.813], [8.508, 2.124, 5.076], [9.58, 8.698, 11.76], [9.2, 8.319, 5.693], [1.477, 7.924, 8.806], [8.0, 7.351, 5.087], [5.591, 1.121, 9.545], [5.835, 0.018, 8.334], [8.596, 7.557, 11.14], [1.862, 1.843, 8.593], [3.276, 1.653, 5.447], [4.458, 7.732, 8.875], [8.572, 2.08, 9.631], [3.18, 4.963, 8.856], [2.6, 6.722, 13.949], [2.949, 6.983, 12.406], [4.145, 5.893, 16.772], [0.905, 6.426, 9.139], [7.012, 6.582, 7.364], [10.121, 5.604, 9.723], [3.934, 6.487, 5.985], [2.988, 8.141, 9.398], [9.583, 1.3, 7.312], [5.411, 6.386, 5.291], [4.66, 1.943, 6.265], [0.157, 7.94, 5.043], [6.974, 6.236, 5.762], [1.005, 10.41, 11.979], [3.134, 1.924, 9.596], [9.992, 2.503, 10.317], [1.915, 0.639, 7.501], [9.534, 1.0, 5.709], [1.792, 3.168, 7.63], [2.84, 7.321, 5.126], [8.152, 7.243, 8.324], [7.395, 0.229, 7.927], [2.162, 9.77, 5.24], [4.149, 7.168, 7.427], [7.429, 4.682, 5.444], [3.195, 5.057, 6.21], [1.643, 8.293, 5.623], [4.647, 1.892, 11.868], [5.051, 6.518, 9.789], [9.048, 9.944, 5.442], [7.467, 2.858, 7.357], [8.896, 5.818, 8.704], [4.919, 3.799, 10.267], [7.016, 1.066, 15.555], [4.41, 3.12, 7.354], [1.981, 0.748, 5.856], [4.58, 2.181, 10.262], [0.62, 1.638, 9.564], [5.451, 9.019, 8.778], [1.39, 1.772, 13.777], [7.337, 3.072, 5.749], [9.196, 7.953, 7.296], [1.437, 8.235, 7.22], [0.644, 8.982, 11.335], [7.84, 10.211, 15.882], [5.083, 6.432, 19.233], [2.182, 0.588, 23.529], [0.43, 6.986, 23.953], [5.465, 0.756, 16.174], [2.186, 9.834, 21.944], [5.534, 3.367, 18.122], [5.683, 9.842, 21.941], [9.181, 0.589, 23.527], [5.683, 7.315, 22.142], [9.275, 9.818, 19.83], [5.682, 0.591, 23.525], [7.62, 5.916, 19.399], [8.943, 0.945, 18.687], [5.682, 2.065, 22.135], [7.54, 2.396, 18.301], [7.434, 8.428, 22.425], [7.433, 4.546, 23.898], [5.682, 5.841, 23.53], [0.434, 3.174, 22.427], [3.934, 4.545, 23.901], [0.456, 3.31, 20.321], [7.977, 6.998, 17.581], [0.327, 2.035, 18.62], [7.066, 5.322, 16.748], [2.462, 6.384, 19.065], [1.413, 3.968, 18.003], [2.329, 1.367, 18.543], [0.433, 4.544, 23.898], [9.183, 7.31, 22.132], [4.421, 9.822, 18.002], [7.436, 6.988, 23.952], [7.394, 9.047, 20.253], [7.433, 3.178, 22.424], [2.183, 7.307, 22.138], [9.305, 8.408, 18.382], [3.931, 8.426, 22.428], [9.207, 4.79, 19.783], [7.433, 9.796, 23.9], [0.431, 9.794, 23.895], [9.285, 3.431, 18.306], [2.183, 2.057, 22.137], [4.102, 0.814, 20.089], [3.935, 8.642, 20.234], [3.93, 6.987, 23.957], [5.71, 4.702, 19.771], [9.184, 2.06, 22.137], [0.505, 8.63, 14.811], [3.888, 3.797, 20.216], [2.046, 4.616, 19.844], [3.932, 3.177, 22.426], [3.798, 7.554, 18.225], [8.705, 7.639, 15.873], [2.327, 10.207, 19.818], [2.182, 5.837, 23.53], [5.682, 4.593, 21.943], [3.932, 1.737, 23.953], [3.934, 9.795, 23.902], [4.304, 1.601, 18.017], [7.432, 1.738, 23.95], [9.18, 9.838, 21.942], [6.11, 8.038, 17.134], [5.555, 9.904, 19.867], [9.184, 4.587, 21.94], [0.432, 1.735, 23.956], [0.335, 5.911, 20.136], [0.613, 7.388, 18.704], [0.433, 8.61, 20.354], [9.182, 5.84, 23.524], [7.424, 3.429, 20.215], [0.434, 8.423, 22.424], [2.185, 4.586, 21.945], [2.032, 8.824, 18.349], [6.91, 3.772, 12.404], [9.675, 0.34, 13.882], [5.076, 3.674, 14.673], [0.813, 4.186, 15.406], [9.589, 6.282, 11.1], [9.154, 9.147, 14.788], [5.472, 9.243, 14.306], [5.482, 5.111, 15.87], [1.359, 6.73, 16.686], [1.909, 7.644, 15.273], [6.843, 1.35, 13.973], [6.096, 7.732, 13.241], [5.812, 2.714, 13.161], [0.481, 0.564, 20.022], [9.773, 5.871, 17.813], [5.87, 6.372, 14.458], [4.426, 7.756, 12.338], [5.143, 9.29, 16.14], [7.82, 8.666, 13.612], [0.637, 5.126, 16.856], [6.268, 0.919, 18.761], [0.42, 1.57, 16.598], [3.242, 2.28, 16.301], [1.562, 2.481, 15.526], [3.475, 8.408, 16.04]]}, "structure_after_r2SCAN": {"cell_angstrom": [10.5, 10.5, 29.0], "elements": "O O O O Si O O Si O Si O Si O O O O O Si Si O O Si Si Si O Si O O O Si O O O Si Si O O O Si O Si O O Si O Si O O Si O O O O O Si O O O O O O Si O Si Si O O O Si O O Si O O Hf O O O O O Hf O Hf Hf O O O Hf Hf O Hf Hf O O Hf Hf O O O O O O O O O Hf O O Hf Hf O O O O O O O Hf O O O Hf Hf Hf O Hf Hf O O O Hf O O O Hf O O O Hf O Hf O Hf O O O O O O O Nb O Nb O Al O Nb Nb O O O O Nb O Al O O O Nb O", "tags": "11101010110011101010101001111111010100000111000000000001100111001111000111221212221211212222211111112212122121221211212111211122221221122111212211111111111111111111111111", "positions_angstrom": [[3.192, 5.655, 11.495], [7.969, 8.046, 9.692], [10.005, 2.135, 11.883], [5.884, 2.443, 5.315], [0.139, 1.024, 12.898], [0.564, 1.267, 5.23], [7.148, 7.128, 11.908], [8.22, 1.629, 8.116], [10.386, 4.064, 10.046], [4.072, 5.222, 10.168], [4.979, 0.571, 7.081], [3.121, 4.092, 7.498], [7.211, 2.395, 16.529], [0.574, 9.002, 9.702], [1.615, 7.862, 11.795], [8.508, 2.124, 5.076], [9.502, 8.688, 11.774], [9.2, 8.319, 5.693], [1.448, 7.95, 8.814], [8.0, 7.351, 5.087], [5.587, 1.122, 9.554], [5.835, 0.018, 8.334], [8.527, 7.538, 11.161], [1.862, 1.843, 8.593], [3.276, 1.653, 5.447], [4.432, 7.74, 8.878], [8.573, 2.092, 9.626], [3.157, 4.963, 8.858], [2.474, 6.768, 13.952], [2.853, 7.012, 12.406], [3.833, 5.939, 16.773], [0.887, 6.452, 9.171], [7.012, 6.582, 7.364], [10.106, 5.614, 9.735], [3.934, 6.487, 5.985], [2.964, 8.167, 9.392], [9.583, 1.3, 7.312], [5.411, 6.386, 5.291], [4.66, 1.943, 6.265], [0.157, 7.94, 5.043], [6.974, 6.236, 5.762], [0.924, 10.414, 12.0], [3.133, 1.918, 9.593], [9.993, 2.514, 10.313], [1.915, 0.639, 7.501], [9.534, 1.0, 5.709], [1.792, 3.168, 7.63], [2.84, 7.321, 5.126], [8.152, 7.243, 8.324], [7.395, 0.229, 7.927], [2.162, 9.77, 5.24], [4.149, 7.168, 7.427], [7.429, 4.682, 5.444], [3.195, 5.057, 6.21], [1.643, 8.293, 5.623], [4.592, 1.868, 11.883], [5.01, 6.524, 9.802], [9.048, 9.944, 5.442], [7.467, 2.858, 7.357], [8.903, 5.822, 8.692], [4.875, 3.805, 10.295], [6.838, 1.085, 15.711], [4.41, 3.12, 7.354], [1.981, 0.748, 5.856], [4.57, 2.179, 10.277], [0.62, 1.647, 9.566], [5.438, 9.021, 8.778], [1.232, 1.747, 13.89], [7.337, 3.072, 5.749], [9.196, 7.953, 7.296], [1.437, 8.235, 7.22], [0.558, 8.995, 11.336], [7.842, 10.338, 15.956], [4.672, 6.532, 19.256], [1.741, 0.7, 23.686], [-0.011, 7.099, 24.11], [5.31, 0.681, 16.308], [1.745, 9.947, 22.102], [5.132, 3.358, 18.375], [5.242, 9.954, 22.098], [8.74, 0.702, 23.684], [5.242, 7.427, 22.299], [8.84, 9.844, 19.958], [5.241, 0.704, 23.682], [7.225, 5.935, 19.366], [8.532, 0.978, 18.834], [5.241, 2.177, 22.292], [7.118, 2.425, 18.503], [6.993, 8.541, 22.582], [6.992, 4.659, 24.055], [5.241, 5.954, 23.687], [-0.007, 3.287, 22.584], [3.493, 4.658, 24.058], [0.036, 3.375, 20.471], [7.701, 6.975, 17.503], [-0.073, 2.076, 18.754], [6.711, 5.301, 16.72], [2.041, 6.427, 19.203], [1.057, 3.994, 18.164], [1.928, 1.391, 18.708], [-0.008, 4.657, 24.055], [8.742, 7.422, 22.289], [4.146, 9.689, 18.112], [6.995, 7.101, 24.109], [6.982, 9.069, 20.432], [6.992, 3.291, 22.581], [1.742, 7.42, 22.296], [8.875, 8.413, 18.5], [3.49, 8.539, 22.586], [8.781, 4.843, 19.928], [6.992, 9.909, 24.057], [-0.01, 9.906, 24.052], [8.87, 3.468, 18.485], [1.742, 2.17, 22.294], [3.699, 0.81, 20.186], [3.457, 8.705, 20.426], [3.49, 7.1, 24.114], [5.292, 4.807, 19.893], [8.743, 2.173, 22.294], [0.293, 8.625, 14.827], [3.467, 3.905, 20.388], [1.62, 4.682, 20.008], [3.491, 3.29, 22.584], [3.32, 7.549, 18.21], [8.468, 7.661, 15.827], [1.889, 10.232, 19.976], [1.741, 5.95, 23.687], [5.241, 4.705, 22.1], [3.491, 1.85, 24.11], [3.493, 9.908, 24.059], [3.94, 1.605, 18.228], [6.99, 1.851, 24.107], [8.739, 9.95, 22.099], [5.908, 8.028, 17.003], [5.133, 9.854, 20.007], [8.742, 4.7, 22.098], [-0.008, 1.848, 24.113], [-0.107, 5.985, 20.265], [0.205, 7.444, 18.836], [0.009, 8.668, 20.484], [8.741, 5.953, 23.681], [6.998, 3.532, 20.389], [-0.008, 8.536, 22.581], [1.744, 4.699, 22.102], [1.62, 8.88, 18.469], [6.676, 3.846, 12.604], [9.529, 0.345, 13.831], [4.738, 3.687, 14.742], [0.676, 4.208, 15.524], [9.523, 6.266, 11.105], [8.958, 9.212, 14.792], [5.214, 9.245, 14.372], [5.159, 5.232, 15.784], [1.178, 6.766, 16.77], [1.684, 7.637, 15.287], [6.658, 1.411, 14.133], [5.953, 7.833, 13.212], [5.596, 2.722, 13.287], [0.045, 0.606, 20.153], [9.501, 5.902, 17.826], [5.654, 6.434, 14.376], [4.292, 7.844, 12.29], [4.838, 9.287, 16.183], [7.571, 8.874, 13.591], [0.428, 5.166, 16.958], [5.875, 0.905, 18.95], [0.082, 1.632, 16.716], [2.95, 2.17, 16.452], [1.3, 2.457, 15.652], [3.127, 8.459, 16.092]]}, "run_times": ["melt and quench of 2 cells with the learned potential PET-MAD, 64 runs (170 atoms): 2,141 to 6,332 s each on 4 vCPUs (AMD EPYC, Intel Xeon).", "r²SCAN relaxation, 128 runs (170 atoms): 119 to 1,205 s each on 16 vCPUs (AMD EPYC, Intel Xeon).", "HSE06 single point, 4 runs (170 atoms): 407 to 812 s each on 16 vCPUs (AMD EPYC)."]}